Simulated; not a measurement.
{"formula": "SrMgF4", "space_group": "Cmc2_1", "property": "point defect", "of": {"defect": "Mg on Sr's site"}, "method": {"name": "r²SCAN supercell at one k-point, searched from several starting structures in PBEsol, corrected for its size, and set against HSE06's band edges", "program": "VASP 6.6.1, with our DFT code for the band edges and the permittivity, and pydefect 0.10.1 for the correction", "known_error": "This sort of defect wasn't checked systematically, but donors' levels deeper than 0.1 eV were 0.4 eV from measured ones on average, and anion vacancies' 0.6 eV; formation energies were 0.5 eV off for Schottky and Frenkel pairs, nearly all in halides, and a like calculation of neutral oxygen vacancies was 0.8 eV off."}, "notes": ["Charges from +2 to −2 were calculated, in a supercell of 72 atoms whose images lie 10.9 Å apart. There, at one mean-value k-point, away from Γ, VASP relaxed 16 defect structures with PBEsol, and then, with r²SCAN, the best at each charge that the defect held. A relaxation stops, often at its first step in the second functional, once it is predicted to gain under 4 meV more in the first or 8 meV in the second, and that gain is counted. One that runs out of steps may have up to 50 meV left. The size correction (after Kumagai and Oba) uses a static permittivity of 6.8 to 16.4 by axis.", "An electron that might trap itself beside it wasn't sought. This Mg has its usual valence at a charge of 0, so at −2 the last electrons may be trapped on the host's atoms beside it. Only the nearest neighbours are listed, so longer bonds may be left out.", "The remaining notes are on the crystal's structure and ground state.", "The gap of a halide in r²SCAN is typically 25 to 35% too narrow, by our tests."], "caution": "Some of these results are doubtful; see the notes after them.", "values": {"stable_charges": null, "transition_levels": null, "formation_energy_with_fermi_level_at_valence_band_top_eV": null, "formation_energy_with_fermi_level_in_mid_gap_eV": null}, "structure": {"cell": {"a": 3.942, "b": 14.403, "c": 5.61}, "sites": [["Sr", "4a", 0, 0.1578, 0], ["Mg", "4a", 0, 0.4156, 0.0532], ["F", "4a", 0, 0.0844, 0.5743], ["F", "4a", 0, 0.2984, 0.2457], ["F", "4a", 0, 0.3384, 0.7684], ["F", "4a", 0, 0.4659, 0.3888]], "relaxed_in": "r²SCAN", "starting_structure": "a measured one from the Crystallography Open Database"}, "ground_state": {"method": "r²SCAN", "program": "our DFT code", "energy_above_hull_meV_per_atom": 18, "magnetic_order": "none"}, "notes_on_the_results": {"notes": ["The band edges are HSE06's, by our DFT code, 9.1 eV apart. Aligned by the mean electrostatic potential, HSE06's valence-band top lies 1.08 eV below r²SCAN's, and its conduction-band bottom 0.30 eV above r²SCAN's, whose gap is 7.75 eV with the supercell's settings. Unless it is said below, a deep level stays put while those edges move, so its depth changes by that edge's shift.", "The defect's levels aren't settled, since at a charge of +2 the whole cell rearranged. Started from the same rearrangement, the perfect supercell gains nothing that matters in PBEsol, so the rearrangement is the defect's own, and reaches too far for this cell.", "The study goes on without counting those runs of the defect, so none of the numbers below is settled. That leaves no calculated state at a charge of +2, though one there may be stable. It may lie far lower, so any formation energy below may be far too high, and any charge beyond those that were calculated is a guess. As the Fermi level rises through the gap, the defect's charge goes from +1 to 0, then −1, then −2. (+1/0) lies 2.42 eV above the valence-band top and 6.70 eV below the conduction-band bottom: its hole traps itself on a pair of F that were 2.82 Å apart. That comes from the closed shell's own orbital, counted from the band edge, which avoids the self-interaction that spreads such a carrier. This level moves with that edge, so HSE06's shift is no part of its depth. This study doesn't try the perfect crystal, which may trap a hole as deeply by itself. (0/−1) lies 8.89 eV above the valence-band top and 0.23 eV below the conduction-band bottom. (−1/−2) lies 8.99 eV above the valence-band top and 0.13 eV below the conduction-band bottom.", "At a charge of 0, it has 6 F at 1.95 to 2.61 Å, where Sr had 9 F at 2.45 to 2.91 Å (of which 3 F are now 3.33 to 3.43 Å away), and lies 0.6 Å off the site. At a charge of −1, with one unpaired electron and 44% of the atoms' spin on one Mg, it has 6 F at 2.00 to 2.95 Å, where Sr had 9 F at 2.45 to 2.91 Å (of which 3 F are now 3.33 to 3.41 Å away), and lies 0.4 Å off the site. At a charge of −2, it has 3 F at 2.09 to 2.44 Å, where Sr had 9 F at 2.45 to 2.91 Å (of which 6 F are now 2.83 to 3.64 Å away), and lies 0.5 Å off the site. At a charge of +1 the defect has the trapped hole. It is shared by two F, which close from 2.82 to 1.97 Å and hold 50% and 47% of its orbital.", "Formation energy, not settled: 1.01 eV with the Fermi level in mid-gap (−1.41 eV at the valence-band top and 0.65 eV at the conduction-band bottom), under the conditions of growth that favour the defect most, with chemical potentials, counted from the elements at 0 K, of −9.33 eV for Mg and −10.54 eV for Sr, in equilibrium with solid MgF₂ from the Materials Project and solid SrF₂ from the Materials Project. Where the energy is below zero, the defect would form until it had moved the Fermi level. These energies put the crystal 18 meV per atom above its competing phases of other formulas, which is within the functional's error, so it is taken as level with them, which narrows the chemical potentials' range or fixes them.", "At a charge of +1 the defect can capture an electron from the conduction-band bottom, which frees 6.70 eV. Its luminescence isn't settled, since its levels aren't, so these numbers are only for information. The atoms then move, by 7.6 amu^½ Å in mass-weighted distance, and give 3.12 eV to phonons, so the emission peaks at 3.58 eV. Of that relaxation, 0.72 eV is the correction for the cell's size, mostly for the ions' polarisation beyond it. The motion and its forces are only those within the cell. By the forces that set off that motion, the phonons' mean energy is 54 meV, and so the Huang–Rhys factor is 58. That makes the band 0.96 eV wide at half its height in the cold, and 1.09 eV at 300 K. The two states' parabolas cross 1.0 eV up, which is the classical barrier to capture without light. Any error in HSE06's gap passes into these energies.", "At a charge of +2 at least one starting structure didn't settle, or rearranged the whole cell, and is left out. That near the conduction-band bottom, and at so high a charge, (−1/−2) may not lie in the gap at all, given the error of the correction for the cell's size.", "These further numbers aren't settled. A state at a charge of +2 isn't counted, since the whole cell rearranged. If it is counted, then by r²SCAN's own states, at +2, 0, −1 and −2, without the trapped one, (+2/0) lies 0.46 eV above the valence-band top.", "Another form of this crystal is 2 meV per atom lower, so this one may be unstable to a distortion that this supercell can't hold."]}, "run_times": {"this_property": ["Our DFT code, r²SCAN single point (12 atoms, 60 k-points): 10 s on 4 vCPUs (AMD EPYC).", "Our DFT code, HSE06 single point with band energies (12 atoms, 36 k-points, bands at 3 k-points): 34 s on 16 vCPUs (AMD EPYC).", "Our DFT code, r²SCAN single point with band energies (12 atoms, 144 k-points, bands at 4 k-points): 12 s on 4 vCPUs (AMD EPYC).", "Our DFT code, r²SCAN DFPT Γ-point phonons, permittivity and Born charges with their ground state (12 atoms, 60 k-points, further k-points of its own for the field's response): 22 s on 16 vCPUs (AMD EPYC).", "pydefect, finite-size charge corrections, 24 runs: 2 to 3 s each on 4 vCPUs, summing to 54 s.", "Its runs, timed or not, include those on the perfect crystal, and any on an element, but not those behind its hull of competing phases."]}}